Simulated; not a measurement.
{"film": "amorphous In–Ga–Zn oxide (In:Ga:Zn = 3:1:2)", "defect": "one H in an oxygen vacancy", "method": "Plane-wave PAW DFT in VASP 6.6.1, with the potentials In_d, Ga_d_GW, Zn, O and H, at 450 eV, in a periodic amorphous cell of about 72 metal atoms, made self-consistent at the one k-point (¼, ¼, ¼). Each run begins with a rough one in PBEsol, which in a charged cell gives a BRMIX warning, as it starts from neutral atoms. Every run is a single point at a structure that r²SCAN relaxed in our DFT code, in a cell that a learned potential had quenched. A defect's structure is a minimum from a search about one site. It needn't be the lowest there, nor its charge the stable one. The cell has one defect for about 100 O, and a uniform background cancels any charge. Its O are matched to the perfect film's by the least movement, which also names any vacant site, and a distance from the defect is from the nearest of that site and its H. r²SCAN and LAK are meta-GGAs, and HSE06 is a screened hybrid. A shift is a core electron's binding energy, as XPS sees it, less its element's mean in the perfect cell. An initial-state shift has no hole, and is that of the depth of r²SCAN's 1s level, for the metals too. A shift with the hole comes from the cost in total energy of taking an electron from one atom's O 1s, In 3d, Ga 2p or Zn 2p shell and out of the cell, while the valence electrons relax, without spin, and the atoms and the other core electrons are held. That cost less the 1s level's depth is set against its mean over eight O, or two atoms of that metal, drawn at random from the perfect cell, and the difference is added to the initial-state shift. A defect's cell is aligned with the perfect one on the levels of the half of the atoms that lie furthest from the defect. The atoms described are any hydroxyl's O, the nearest metal to any H on metal and, where electrons are trapped, the nearby metal or pair of metals whose spheres gain most s electrons in r²SCAN. Beside an H, those must also match the metals that hold the electrons in our DFT code. If that leaves no O or no metal, the most changed one is added, which is that within 4 Å whose 1s level the defect moves most, up or down. In, Ga and Zn count as bonded to O within 2.65, 2.35 and 2.5 Å, and to H within 2.45, 2.2 and 2.25, and H to O within 1.3.", "film's_making": "The film is modelled by 7 cubic, periodic and stoichiometric cells of 168 atoms, with no surface and no hydrogen of their own. A learned potential cooled each from a melt, at 10 K/ps from 1,900 to 700 K, at no pressure. 1 more of this film's cells was dropped for beginning to crystallise. r²SCAN relaxed the cells to zero pressure, though a cube keeps a shear stress of about 1 GPa, and aged them: it put a vacancy (neutral, and +2) or a proton at each O, or a hydride beside each metal atom, relaxed, undid that and relaxed again, and kept any form that was over 0.04 eV lower with no O–O or metal–metal bond. A wider search can still find lower ones. A sputtered or ALD film isn't made so, and its structure may differ.", "known_errors": "An initial-state shift can have the wrong sign beside a defect: in our first 450 or so defects, r²SCAN's hole added 0.4 to 1.0 eV at a hydroxyl, and took 0.3 to 1.0 eV from a metal with trapped electrons, 0.2 ± 0.1 from a hydride's metal and 0.1 ± 0.2 from an O beside a vacancy. Beside a charged defect that was alone, with no free carriers, the shifts would be roughly 0.2 eV higher for each positive charge and lower for each negative one, which can be 100% of them, and that isn't added. The few drawn atoms leave the zero of the shifts with a hole unsure by about 0.04 eV, or 8% of a shift of 0.5 eV. In five defects' cells, a cutoff of 600 eV or four k-points moved r²SCAN's shifts by at most 0.01 eV, or 2% of their mean size. Between gases, such shifts were within about 5% of those of PySCF with all electrons, though each metal had only two or three gases. No larger cell was tried, and no second code has repeated a film.", "lab_check": "Against hydroxyls' measured O 1s shifts in eight crystalline hydroxides and oxyhydroxides, r²SCAN's were 14% (0.16 eV) off on average, mostly too small, which passes our bar of 25%. LAK's and HSE06's were 12% off. In amorphous InGaZnO₄, ZnGa₂O₄ and ZnAl₂O₄, seven separations of O 1s from a metal's line, less the same in that metal's own oxide, were 92% (0.23 eV) off in r²SCAN, which misses that bar, though the sources themselves scatter by 0.1 to 0.3 eV. The shifts of metal–metal bonds in GaSe and InSe had the right sign and were 33% too small, but are too few for a test. No shift at a vacancy or a hydride was checked.", "series": "XPS shifts: single H atoms in oxygen vacancies in amorphous In–Ga–Zn oxide (In:Ga:Zn = 3:1:2)", "cell": {"name": "cell 7, site 112", "atoms_with_no_defect": "In36 Ga12 Zn24 O96", "side_Å": 12.89, "film's_density_g/cm³": 6.19}, "charge": "+1", "hydrogen_is": "H on metal", "metals_about_the_vacant_site_in_the_perfect_film": "In3Ga", "atoms_within_4_Å_of_the_defect_or_described_below,_by_their_numbers_in_this_cell,_xyz_in_Å": "the vacant site: 0.25 0.08 -0.19; H 167: 0.00 0.00 0.00; Ga 37: -0.01 -1.36 1.03; In 22: -1.91 0.22 -0.42; In 19: 2.21 -0.83 -0.96; O 130: 0.64 -2.27 -0.63; O 125: 1.89 1.11 -1.67; O 93: -0.02 0.12 2.52; In 3: 0.78 2.63 -0.87; O 145: -1.85 -1.65 1.10; O 88: -1.31 2.26 -1.07; O 137: -1.58 -0.59 -2.35; O 84: 2.74 -0.54 1.18; O 104: 1.41 2.39 1.18; Zn 54: -0.04 -1.69 -2.58; O 75: -2.31 1.40 1.33; O 90: 0.80 -2.45 2.26; In 11: 1.93 0.95 2.77; O 136: 1.75 -1.22 -3.11; Zn 49: -1.85 3.23 0.73; In 1: -1.47 1.40 3.33", "atoms": [{"line": "O 1s of atom 130", "is": "the most changed O within 4 Å", "neighbours_(and_how_many_O_each_metal_has)": "Ga at 2.00 Å (4 O), Ga at 2.07 Å (5 O), Zn at 2.14 Å (4 O), In at 2.16 Å (5 O)", "from_the_defect_Å": 2.42, "in_the_perfect_film": "Ga at 1.99 Å (5 O), Ga at 2.02 Å (5 O), Zn at 2.12 Å (4 O), In at 2.25 Å (6 O)", "moved_from_there_Å": 0.18, "initial-state_shift_in_r²SCAN_eV": 0.24, "of_which_the_change_from_the_perfect_film_eV": 0.36, "shift_with_the_hole_eV": {"r²SCAN": 0.17, "LAK": 0.18, "HSE06": 0.17}}, {"line": "Ga 2p of atom 37", "is": "the nearest metal to an H on metal", "neighbours": "O at 1.83, 1.87, 2.00 and 2.11 Å; H at 1.71 Å; nearest metal In at 2.87 Å", "from_the_defect_Å": 1.71, "in_the_perfect_film": "O at 1.83, 1.87, 1.89, 2.02 and 2.25 Å; nearest metal In at 2.91 Å", "moved_from_there_Å": 0.1, "initial-state_shift_in_r²SCAN_eV": 0.23, "of_which_the_change_from_the_perfect_film_eV": 0.26, "shift_with_the_hole_eV": {"r²SCAN": 0.0, "LAK": 0.03, "HSE06": -0.03}}], "other_atoms_within_4_Å": {"columns": "the atom (and its neighbours), its distance from the defect in Å, its initial-state shift in r²SCAN, and the change in that from the perfect film, in eV", "rows": ["In 22 (5 O and 1 H, was 6 O) 1.97 0.10 0.31", "In 19 (5 O, was 6 O) 2.29 0.35 0.26", "O 125 (In3) 2.45 -0.14 0.22", "O 93 (In2GaZn) 2.53 -0.25 0.20", "In 3 (5 O) 2.69 0.27 -0.06", "O 145 (In2Ga2) 2.71 0.05 -0.05", "O 88 (In3Zn) 2.82 0.20 -0.02", "O 137 (InGaZn) 2.89 0.02 0.12", "O 84 (In3Zn) 2.91 0.13 0.14", "O 104 (In4) 2.93 -0.07 -0.04", "Zn 54 (4 O) 2.99 0.28 0.14", "O 75 (In2Zn2) 3.01 -0.44 0.04", "O 90 (InGaZn2) 3.43 -0.22 -0.03", "In 11 (6 O) 3.50 0.12 0.05", "O 136 (In3Zn) 3.53 0.25 0.04", "Zn 49 (5 O) 3.79 -0.12 0.02", "In 1 (6 O) 3.90 0.08 0.07"]}, "initial-state_shifts_in_r²SCAN_of_the_cell's_95_O": {"mean_change_from_the_perfect_film_of_the_11_within_4_Å_eV": 0.09, "greatest_eV": {"here": 0.93, "at_the_same_sites_in_the_perfect_film": 0.93}, "number_over_+0.8_eV": {"here": 1, "at_the_same_sites_in_the_perfect_film": 1}}, "rough_addition_to_the_shifts_beside_the_defect_if_it_were_alone,_with_no_background_or_free_carriers,_as_a_point_charge_in_the_film's_calculated_static_permittivity_eV": 0.19, "mean_seconds_for_one_hole_on_16_vCPUs,_with_the_last_two_starting_from_r²SCAN's_orbitals": {"the start in PBEsol": 252, "r²SCAN": 416, "LAK": 524, "HSE06": 2952}, "run_times": ["r²SCAN ground state, with core levels and field gradients, in VASP, 2 runs (168 atoms): 534 to 721 s each on 16 vCPUs (AMD EPYC).", "single points with a core hole in r²SCAN, then LAK, then HSE06, in VASP, 2 runs (168 atoms): 2,879 to 5,412 s each on 16 vCPUs (AMD EPYC).", "LAK ground state, with core levels and field gradients, in VASP (168 atoms): 752 s on 16 vCPUs (Intel Xeon).", "HSE06 ground state, with core levels and field gradients, in VASP (168 atoms): 3,631 s on 16 vCPUs (AMD EPYC)."]}